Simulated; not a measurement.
{"formula": "Zr3Ni4Al2", "space_group": "C2/m", "property": "plasma frequency and Fermi velocity", "method": {"name": "r²SCAN", "program": "The DFT code and BoltzTraP2 26.3.1", "known_error": "In our tests on 28 metals, its plasma frequencies missed the measured ones by 13% in the median and were mostly too high, most of all in the magnets Fe and FeSn, at 1.7 and 2.6 times the measured."}, "notes": ["BoltzTraP2 interpolated the bands from 404 irreducible k-points. The sums over the Fermi surface are at 300 K, without spin–orbit coupling. The plasma frequency is Drude's, unscreened. All electrons are taken to have one mean free path λ, which isn't calculated. Correlations that make electrons heavier are left out."], "values": {"plasma_frequency_eV": 3.18, "rms_fermi_velocity_1e5_m_per_s": 2.88, "resistivity_times_mean_free_path_1e-16_ohm_m2": 15.4, "lowest_plasma_frequency_eV": 2.46, "highest_plasma_frequency_eV": 3.98, "resistivity_times_mean_free_path_along_best_axis_1e-16_ohm_m2": 10.5, "resistivity_times_mean_free_path_along_worst_axis_1e-16_ohm_m2": 23.1}, "structure": {"cell": {"a": 8.903, "b": 4.033, "c": 7.848, "beta": 94.57}, "sites": [["Zr", "2a", 0, 0, 0], ["Zr", "4i", 0.3709, 0, 0.6109], ["Ni", "4i", 0.0814, 0, 0.632], ["Ni", "4i", 0.2842, 0, 0.9106], ["Al", "4i", 0.3248, 0, 0.2147]], "relaxed_in": "r²SCAN", "starting_structure": "a calculated one from the Alexandria database"}, "ground_state": {"method": "r²SCAN", "program": "dft", "energy_above_hull_meV_per_atom": 88, "magnetic_order": "none"}, "notes_on_the_results": {"notes": ["The plasma frequency is 3.98 eV along b, 2.91 along [10−1] and 2.46 at 8° from [101], with a root mean square of 3.18. On their own k-mesh, these sums have 0.73 states per eV and atom at the Fermi level.", "The resistivity times λ is 10.5 × 10⁻¹⁶ Ω m² along b, 17.9 at 4° from [10−1] and 23.1 at 4° from [101], with a harmonic mean of 15.4."]}, "run_times": {"this_property": ["r²SCAN single point with band energies, 3 runs (9 atoms, 360 k-points): from 15 s (bands at 148 k-points) to 17 s (bands at 320 k-points) on 16 vCPUs (Intel Xeon), summing to 49 s.", "BoltzTraP2, band interpolation and Boltzmann transport, 2 runs (9 atoms, 6 bands): 4 s (148 irreducible k-points) and 4 s (404 irreducible k-points) on 4 vCPUs (AMD EPYC).", "Together these used 14 vCPU-minutes."]}}